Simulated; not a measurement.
{"formula": "Ag3Sc3TiS8", "space_group": "R-3m", "property": "refractive index and optical absorption", "method": {"name": "r²SCAN by independent particles, moved to HSE06's gap, without excitons, local fields, phonons or spin–orbit coupling", "program": "dft", "known_error": "In our tests on 54 crystals with direct gaps over 1.2 eV, it missed the refractive index measured below the gap by 3% on average, while Abbe numbers were about a quarter too high, and absorption near the edge was often only half the measured."}, "notes": ["The onsets share the error of HSE06's gap. In our tests on nine compounds of Cu with an early transition metal, HSE06 was usually too wide, by 0.3 eV on average, and in two such oxides of Ag it was within 0.25.", "Coordinates of k are in the reciprocal axes of the conventional cell.", "The remaining notes are on the crystal's structure and ground state.", "r²SCAN puts Cu's and Ag's filled d levels too high, so such a compound's gap is typically 0.6 to 1.1 eV too narrow, and can close."], "values": {"refractive_index_at_long_wavelengths": 2.82, "electronic_permittivity": 7.95, "refractive_index_at_589_nm": 3.45, "refractive_index_at_589_nm_by_polarisation": {"across c": 3.5, "along c": 3.34}, "birefringence_at_long_wavelengths": 0.118, "birefringence_at_589_nm": 0.161, "abbe_number": null, "onset_of_direct_absorption_at_1_per_μm_eV": 1.8, "onset_above_band_gap_eV": 0.16, "onset_of_direct_absorption_at_10_per_μm_eV": 2.17, "direct_absorption_at_589_nm_per_μm": 8.4, "efficiency_of_an_ideal_solar_cell_0.5_μm_thick_by_direct_absorption_percent": 24.4}, "structure": {"cell": {"a": 7.387, "c": 19.266}, "sites": [["Ag", "9d", 0.5, 0, 0.5], ["Sc", "9e", 0.5, 0, 0], ["Ti", "3a", 0, 0, 0], ["S", "6c", 0, 0, 0.258], ["S", "18h", 0.1595, 0.8405, 0.0722]], "relaxed_in": "r²SCAN", "starting_structure": "a calculated one from the Alexandria database"}, "ground_state": {"method": "r²SCAN", "program": "dft", "energy_above_hull_meV_per_atom": 42, "magnetic_order": "none"}, "notes_on_the_results": {"notes": ["Every transition is moved up by 0.73 eV, which makes the least direct gap 1.67 eV, as in HSE06. The band gap in HSE06 is 1.64 eV, and without phonons nothing is absorbed between the two.", "The transition across r²SCAN's least direct gap, at the zone-boundary point k = (0, 0, 1.5), is weak: its Kane energy 2|p|²/m is 0.05 eV, as a mean over polarisations (0.07 across c and 0.00 along c). That is summed over the 2 transitions within about 0.03 eV of the lowest. The first transition at that point whose mean Kane energy is 1 eV or more lies 1.05 eV higher.", "Some polarisation reaches 1 per μm at 1.79 eV, and at 1.97 eV all of them do, a spread of 0.18 eV. By axis, it is first reached at 1.79 eV across c and 1.97 eV along c.", "Up to 9 eV, the mean ε₂, smoothed, has peaks of 6.0 at 2.5 eV and 12 at 5.5 eV.", "Light of 589 nm lies above the direct gap, so the index there is the real part of a complex one, which we haven't tested and which can change fast with the wavelength. The mean index doesn't rise from 656 nm to 486, where it is 3.34 and 2.95, so it has no Abbe number.", "Sunlight (AM1.5G) offers 24.4 mA/cm² above the band gap of 1.64 eV, of which a film 500 nm thick on a mirror, with no reflection at its front, absorbs 19.9. With only the radiative loss of a perfect absorber with that gap, a film's efficiency would be 24.4%."]}, "run_times": {"this_property": ["HSE06 single point with band energies (15 atoms, 4×4×4 k-mesh, bands at 1 k-point): 48 s on 16 vCPUs (AMD EPYC).", "r²SCAN single point with independent-particle optics, 2 runs (15 atoms, 5×5×5 k-mesh): 19 s (1 k-point for the optics, 42 empty bands) and 11 min (79 empty bands) on 4 vCPUs (AMD EPYC).", "Together these used 59 vCPU-minutes."]}}